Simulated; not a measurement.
{"material": "amorphous Si₆₀B₄₀ oxide", "nominal_atomic_percent": {"B": 14.29, "O": 64.29, "Si": 21.43}, "how_its_cells_were_made": "The learned potential PET-MAD-S 1.6 cooled 6 melts of about 98 atoms (starting temperature 4300 to 4500 K) at 120 K/ps, with its pressure corrected to DFT's, to 45% of their starting temperature, and then to 300 K in a few ps. VASP, in r²SCAN+rVV10 without spin, then relaxed each glass's atoms and volume at 0 K. Springs kept the hot anions from pairing. So fast a quench leaves more disorder than a real glass has, and the composition may really crystallise or unmix.", "cell": "Number 2 of 6. One cell's values scatter about the glass's.", "atoms_in_the_cell": {"B": 14, "O": 63, "Si": 21}, "structure": {"method": "A learned potential's quench, last relaxed in r²SCAN+rVV10 by our DFT code.", "cubic_cell_side_angstrom": 11.011, "positions_angstrom": {"B": [[9.94, 5.19, 4.82], [1.08, 3.97, 4.51], [2.09, 5.57, 8.68], [3.48, 5.34, 2.32], [8.32, 7.99, 7.38], [5.27, 9.38, 8.94], [4.54, 3.23, 1.27], [4.74, 8.91, 6.52], [7.09, 0.6, 1.42], [6.99, 10.36, 3.62], [0.03, 3.54, 2.34], [9.35, 1.57, 2.17], [4.54, 5.7, 9.24], [5.65, 3.67, 4.78]], "O": [[10.58, 10.57, 5.12], [8.17, 4.61, 7.7], [3.92, 10.4, 0.99], [2.1, 9.86, 4.81], [0.28, 5.06, 4.71], [0.3, 8.03, 4.98], [4.37, 10.34, 9.32], [0.7, 9.59, 0.81], [9.92, 2.8, 2.1], [3.92, 0.18, 3.54], [2.67, 8.67, 10.39], [10.76, 1.0, 0.12], [9.37, 6.38, 4.49], [0.89, 3.23, 3.38], [5.0, 7.87, 5.67], [10.92, 7.06, 2.51], [1.53, 4.45, 9.34], [4.5, 5.91, 3.02], [3.58, 4.14, 1.67], [0.21, 4.63, 1.54], [2.31, 6.02, 2.35], [9.34, 8.88, 7.53], [1.9, 0.79, 1.85], [6.55, 10.83, 2.41], [8.74, 10.4, 10.44], [5.09, 8.65, 7.82], [8.04, 7.09, 8.38], [1.11, 6.06, 7.83], [7.16, 0.24, 8.51], [6.71, 5.77, 1.59], [10.49, 11.0, 8.66], [10.6, 3.75, 7.48], [4.46, 3.01, 4.61], [6.54, 0.45, 0.16], [0.13, 8.55, 9.47], [6.31, 4.12, 3.66], [8.81, 1.9, 9.52], [2.05, 3.71, 5.42], [5.02, 5.96, 10.5], [9.39, 8.93, 3.46], [0.97, 6.88, 0.24], [5.34, 5.06, 8.33], [4.35, 10.14, 6.08], [7.51, 5.15, 10.21], [6.14, 3.94, 6.03], [9.18, 4.14, 5.29], [9.95, 5.48, 9.35], [2.1, 0.21, 10.34], [2.86, 1.21, 5.7], [6.39, 9.17, 9.72], [6.75, 6.67, 4.09], [8.11, 1.47, 1.61], [4.36, 1.92, 1.58], [8.47, 2.14, 6.94], [3.95, 3.12, 7.18], [5.64, 3.62, 0.53], [6.42, 9.24, 4.1], [3.3, 6.1, 8.87], [8.02, 10.97, 4.31], [10.0, 0.49, 2.73], [7.6, 8.04, 6.21], [0.87, 9.46, 7.12], [6.33, 2.66, 8.38]], "Si": [[9.52, 10.5, 3.92], [10.25, 7.6, 3.85], [3.34, 10.84, 5.01], [7.67, 1.77, 8.32], [8.38, 5.62, 8.95], [3.32, 10.16, 10.51], [9.11, 3.63, 6.82], [6.49, 7.93, 5.04], [7.18, 10.55, 10.0], [0.86, 6.1, 1.65], [3.31, 2.75, 5.74], [1.06, 0.17, 0.6], [3.53, 0.6, 2.02], [6.24, 5.11, 0.19], [0.17, 4.86, 8.51], [9.72, 0.61, 9.94], [10.69, 9.45, 8.22], [6.1, 5.62, 3.08], [0.72, 9.49, 5.53], [1.1, 8.4, 10.75], [5.45, 3.69, 7.49]]}}, "density": {"method": "The volume that VASP's r²SCAN+rVV10 gave after the learned potential's quench.", "known_error": "It was 4% from the measured density (root mean square) in 45 oxide glasses and dense films.", "g_per_cm3": 2.18}, "thermal_conductivity": {"method": "Calculated by the harmonic theory of Allen and Feldman, in r²SCAN+rVV10 without spin, by our plane-wave PAW DFT code. That relaxed the cell's atoms again at its volume, to 0.003 eV/Å, and found its force constants by perturbation theory, at 500 eV and Γ. They were interpolated to 4×4×4 wavevectors, with the long-ranged forces of the Born charges. A mode's diffusivity sums its couplings to the others by the heat flux, and we gave that sum's delta function a Gaussian's standard deviation of 1.8 meV, which is four spacings of the lower half of the modes. The modes have Bose–Einstein statistics, and the structure is frozen at every temperature. Anharmonicity, the long free paths of sound waves, any electrons' heat and a film's interfaces are left out.", "known_error": "It usually reads low, and it failed its check on films. For about 55 bulk oxide glasses at room temperature, it gave a median 0.8 of the measured value, and 0.65 to 1.1 for eight in ten. About a quarter of those were measured as diffusivities, which we multiplied by our own heat capacities. For 19 oxide and nitride films the median was 0.8 too, but that range was 0.5 to 1.6, and it predicted the changes between one laboratory's films no better than assuming none. In–Zn and In–Ga–Zn oxides read 0.45 to 0.75, and no oxide of Hf or Zr could be checked. Other temperatures are nearly unchecked, and the cold values can be much lower still, as Si₃N₄'s was at 100 K.", "at_300_k_w_per_m_k": 0.72, "along_x_y_and_z_at_300_k_w_per_m_k": [0.762, 0.646, 0.754], "by_temperature_w_per_m_k": {"100 K": 0.355, "150 K": 0.484, "200 K": 0.582, "250 K": 0.658, "300 K": 0.72, "400 K": 0.813, "500 K": 0.877, "600 K": 0.921}}, "dielectric_response": {"method": "Perturbation theory in r²SCAN+rVV10 by our DFT code, on a shifted 2×2×2 mesh, with the ions' part from the harmonic modes at Γ. One soft mode can dominate that part in a cell.", "known_error": "These weren't themselves checked against measurements. In 356 oxide cells both constants were a median 2% above those of a method in VASP, whose static constant erred by about 25% against measured oxides. That one was 1.6 to 1.8 times too high for five of nine films with much La or Zr, and only 0.4 to 0.6 of the four highest measured constants, those of Nb₂O₅, SrTa₂O₆, LaLuO₃ and a bismuth borate.", "electronic_dielectric_constant": 2.19, "static_dielectric_constant": 3.67, "mean_born_charges_e": {"B": 2.25, "O": -1.56, "Si": 3.17}}, "run_times": ["r²SCAN+rVV10 relaxation, perturbation theory with a field and Allen–Feldman sums in our DFT code (98 atoms): 328 s on 16 vCPUs (AMD EPYC)."]}